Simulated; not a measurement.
{"formula": "CsAuCl3", "space_group": "I4/mmm", "property": "relaxed structure and ground state", "method": {"name": "PBE", "program": "dft", "in_general": "The crystal is relaxed with density functional theory in a plane-wave PAW code, using PBE, a GGA functional, with spin. DFT starts from a learned potential's guess (PET-MAD or PET-OMat) where that lies near the starting structure, and from the starting structure too where the guess goes far. A few collinear magnetic orders are tried wherever a moment survives, and the relaxation keeps the starting symmetry unless such an order lowers it. All this is at 0 K, for perfectly ordered crystals, without zero-point energy, spin–orbit coupling, a Hubbard U or long-range dispersion forces."}, "values": {"volume_Å3_per_atom": 32.89, "density_g_per_cm3": 4.4, "formation_energy_eV_per_atom": -1.105, "band_gap_eV": 0.92, "least_direct_gap_eV": 0.93, "magnetic_order": "none"}, "structure": {"cell": {"a": 7.63, "c": 11.302}, "sites": [["Cs", "4d", 0, 0.5, 0.25], ["Au", "2a", 0, 0, 0], ["Au", "2b", 0, 0, 0.5], ["Cl", "4e", 0, 0, 0.2043], ["Cl", "8h", 0.2823, 0.2823, 0]], "relaxed_in": "PBE", "starting_structure": "a measured one from the Crystallography Open Database", "before_relaxation": {"space_group": "I4/mmm", "cell": {"a": 7.49, "c": 10.87}, "sites": [["Cs", "4d", 0, 0.5, 0.25], ["Au", "2a", 0, 0, 0], ["Au", "2b", 0, 0, 0.5], ["Cl", "4e", 0, 0, 0.212], ["Cl", "8h", 0.272, 0.272, 0]]}}, "measured": ["Measured at an unlisted temperature: a = 7.490 Å and c = 10.870 Å (Elliott and Pauling, Journal of the American Chemical Society, 1938; COD 1010201). Cells that old were often given in kX units, and so may be 0.2% too short. The relaxed volume is 7.9% larger. In the measured cell, the relaxed fractional coordinates put every atom within 0.11 Å of its measured place."], "notes_on_the_results": {"notes": ["Relaxed CsAuCl₃: space group I4/mmm, 10 atoms in the primitive cell, 32.89 Å³ per atom, 4.40 g/cm³", "Neighbours: Cs has 12 Cl (4 at 3.85 and 8 at 3.92 Å) [distorted CsCl₁₂ cuboctahedron]. Au1 has 6 Cl (2 at 2.31 and 4 at 3.05 Å, the nearest two 180° apart). Au2 has 4 Cl at 2.35 Å [AuCl₄ square]. Cl1 has 1 Au at 2.31 Å and 4 Cs at 3.85 Å. Cl2 has 2 Au at 2.35 and 3.05 Å (180° apart) and 4 Cs at 3.92 Å.", "Formation energy: −1.105 eV per atom, from bcc Cs (space group Im-3m), fcc Au (space group Fm-3m) and Cl₂ molecules.", "Magnetism: no moments survive from a start with parallel spins.", "Band gap (PBE): 0.92 eV, indirect, from a point near k = (0.41, 0, 0.01) to the zone-boundary point k = (0.5, 0, 0.5). At their nearest, the two edges' k-points lie 0.28 Å⁻¹ apart. The least direct gap is 0.93 eV, at a point near k = (0.47, 0, 0). Here k is in the reciprocal axes of the conventional cell."]}, "run_times": {"this_calculation": ["PBE single point, 2 runs (10 atoms): 7 s (3×3×3 k-mesh, spin-polarised) and 9 s (128 k-points) on 4 vCPUs (Intel Xeon).", "PBE relaxation, 3 runs (10 atoms): from 12 s (75 k-points, 4 steps) to 17 s (75 k-points, 6 steps) on 4 vCPUs (Intel Xeon), summing to 41 s.", "PBE single point with band energies, 3 runs (10 atoms, 75 k-points): from 9 s (bands at 18 k-points) to 20 s (bands at 60 k-points) on 4 vCPUs, summing to 47 s.", "Together these used 6.9 vCPU-minutes."]}}